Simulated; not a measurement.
{"formula": "CoSb2O6", "space_group": "P4_2/mnm", "property": "relaxed structure and ground state", "method": {"name": "MS2", "program": "VASP 6.6.1", "in_general": "The crystal is relaxed with density functional theory in VASP, a plane-wave PAW code, using MS2, a meta-GGA functional, with spin. DFT starts from a learned potential's guess (PET-MAD or PET-OMat) where that lies near the starting structure, and from the starting structure too where the guess goes far. A few collinear magnetic orders are tried wherever a moment survives, and the relaxation keeps the starting symmetry unless such an order lowers it. All this is at 0 K, for perfectly ordered crystals, without zero-point energy, spin–orbit coupling, a Hubbard U or long-range dispersion forces. VASP gives the energies, forces and stresses, and our own optimiser moves the atoms and the cell, with the stress corrected for the finite cutoff. In our tests, runs on one structure settled in states up to 0.17 eV per atom apart, and volumes were up to 8% too small."}, "structure": {"cell": {"a": 4.677, "c": 9.379}, "sites": [["Co", "2a", 0, 0, 0], ["Sb", "4e", 0, 0, 0.3325], ["O", "4f", 0.3083, 0.3083, 0], ["O", "8j", 0.3031, 0.3031, 0.3286]], "relaxed_in": "MS2", "starting_structure": "a measured one from the Crystallography Open Database", "before_relaxation": {"space_group": "P4_2/mnm", "cell": {"a": 4.65, "c": 9.276}, "sites": [["Co", "2a", 0, 0, 0], ["Sb", "4e", 0, 0, 0.3358], ["O", "4f", 0.3082, 0.3082, 0], ["O", "8j", 0.3026, 0.3026, 0.3264]]}}, "values": {"volume_Å3_per_atom": 11.4, "density_g_per_cm3": 6.45, "formation_energy_eV_per_atom": -1.414, "band_gap_eV": 0.16, "least_direct_gap_eV": 0.16, "magnetic_order": "antiferromagnetic", "net_spin_moment_μB_per_formula_unit": 0.0, "largest_atomic_spin_moment_μB": 2.52}, "measured": ["Measured at an unlisted temperature: a = 4.650 Å and c = 9.276 Å (Reimers et al., Journal of Solid State Chemistry 83, 20, 1989; COD 1530639). The relaxed volume is 2.3% larger. In the measured cell, the relaxed fractional coordinates put every atom within 0.04 Å of its measured place."], "notes_on_the_results": {"notes": ["Relaxed CoSb₂O₆: space group P4_2/mnm, 18 atoms in the primitive cell, 11.40 Å³ per atom, 6.45 g/cm³", "Neighbours: Co has 6 O (2 at 2.04 and 4 at 2.07 Å) [CoO₆ octahedron, angles 78 to 102°]. Sb has 6 O (2 at 1.99, 2 at 2.01 and 2 at 2.02 Å) [SbO₆ octahedron, angles 78 to 100°]. O1 has 2 Sb at 2.02 Å and 1 Co at 2.04 Å. O2 has 2 Sb at 1.99 and 2.01 Å and 1 Co at 2.07 Å. The shortest Co–Sb distance is 3.12 Å and Sb–Sb 3.14 Å.", "Formation energy: −1.414 eV per atom, from ferromagnetic fcc Co (space group Fm-3m, not its usual form), rhombohedral Sb (space group R-3m) and O₂ molecules.", "Magnetism: antiferromagnetic, with no net moment. Spins are opposed in half of the Co–Co pairs at 4.68 Å and in half at 5.74 Å. The spins form (100) layers 2.3 Å apart, two up and two down. The moments within atomic spheres, whose radii are about 0.4 of each atom's shortest bond and so grow with it, are Co ±2.52, O2 ±0.03 μB.", "This is the lowest state found from six collinear starts. On the structure relaxed from parallel spins, rougher runs with fewer k-points give the states these energies in meV per Co, by the share of Co–Co pairs that are opposed: this order (half at 4.68 Å and half at 5.74 Å), −8.6; all at 4.68 Å and half at 5.74 Å, −6.2; parallel, 0; none at 4.68 Å and half at 5.74 Å, +0.8. With the full k-points, and relaxed only where that promised a gain, this state lies 9.1 meV per Co below parallel spins. Relaxing this order promised next to no gain, so its structure is the one to which the parallel start relaxed. The list leaves out further states, from +2.2 up.", "Band gap (MS2): 0.16 eV, direct. That is in the zone of the magnetic cell, which is twice as large as the crystal's primitive cell and folds its bands."]}, "run_times": {"this_calculation": ["VASP, MS2 single point, 4 runs (18 atoms, light settings): from 7.3 min (64 k-points) to 22 min (64 k-points, spin-polarised) on 4 vCPUs (AMD EPYC), summing to 57 min.", "VASP, MS2 single point, 7 runs: from 4.5 min (18 atoms, 216 k-points) to 53 min (36 atoms, 108 k-points, spin-polarised) on 16 vCPUs, summing to 3.1 h.", "The learned potential PET-OMat, finite-difference Hessian to precondition DFT's relaxation, 3 runs (18 atoms): 9 to 11 s each on 4 vCPUs (Intel Xeon), summing to 29 s.", "VASP, MS2 relaxation, 3 runs (18 atoms): from 11 min (216 k-points, 3 steps) to 22 min (100 k-points, spin-polarised, 4 steps) on 16 vCPUs, summing to 49 min.", "VASP, MS2 single point with band energies (36 atoms, 108 k-points, bands at 65 k-points, spin-polarised): 63 min on 32 vCPUs (AMD EPYC).", "Together these used 100 vCPU-hours."]}}